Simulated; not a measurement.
{"title": "H₂O replacing H on (*Si)(*SiH)₂SiH, on Si(110), with one H on each top Si atom", "sort": "exchange of an end group", "process": "chemical etching, by neutral molecules or atoms in a vacuum, with no ions, light or solvent", "equation": "(*Si)(*SiH)₂SiH + H₂O(g) → (*Si)(*SiH)₂Si(OH) + H₂(g)", "notation": "A star marks an atom that is bound to the rest of the solid, a dot a dangling bond, and (g) one molecule or atom in the gas.", "surface": "Si(110), with one H on each top Si atom.", "molecules": ["H₂O, water"], "series": [{"series": "A molecule breaks one of a surface atom's bonds (the proton's relay: none; the surface: Si(110), with one H on each top Si atom; the site: 1; the bond: to H; the atom's end groups: H; the atom's bonds to the solid: 3)", "what_changes": "the etchant", "here": "H₂O"}, {"series": "A molecule breaks one of a surface atom's bonds (the etchant: H₂O; the surface: Si(110), with one H on each top Si atom; the site: 1; the bond: to H; the atom's end groups: H; the atom's bonds to the solid: 3)", "what_changes": "the proton's relay", "here": "none"}, {"series": "A molecule breaks one of a surface atom's bonds (the etchant: H₂O; the proton's relay: none; the atom's end groups: H; the atom's bonds to the solid: 3; the kind of bond: an end group's)", "what_changes": "the surface and its site", "here": "Si(110), with one H on each top Si atom; site 1; (*Si)(*SiH)₂SiH; bond to H"}], "method": {"slab": "The slab was cut from the bulk crystal, with 5 atomic layers and an H-capped back. The lowest layer and its H are held. For this record DFT relaxed all but the 24 held atoms of the slab's 84 (Si₆₀H₂₄), in a periodic cell of 11.53 by 10.87 Å at 90° (1.25 nm²) that is 25 Å high. The cell's sides and the held atoms' places were set beforehand, with our DFT code, another plane-wave PAW code.", "dft": "Plane-wave PAW DFT in VASP 6.6.1, with a cutoff of 500 eV, a 2×2 mesh of k-points shifted from Γ by 0.5 and 0.5 of a step, Gaussian smearing of 0.01 eV and a dipole correction. Each gas is one molecule in a box, at the same cutoff. The PAW datasets are VASP's H_GW, O_GW_new and Si, whose projectors are applied in real space on slabs. Structures were converged on r²SCAN+rVV10's own forces, to 0.03 eV/Å unless a doubt says otherwise, by our optimiser, in which a learned potential only chooses the next point. Each energy is then a single point from a fresh start, with its total moment held at a whole number. Where a closed shell on a slab had orbitals that polarise easily, or a narrow gap, a start with opposed moments was tried too, and a triplet if that won, if the gap was narrow or, in r²SCAN+rVV10, if one atom had filled and empty levels close together. A molecule with a small gap was tried at other total moments. Other methods began from r²SCAN+rVV10's moments, and on a slab kept an open shell's total. The lowest state is given, and that search can miss a lower one. The values in HSE06-D3(BJ), rev-vdW-DF2 and RPBE are such single points on r²SCAN+rVV10's structures, and not those methods' own minima or saddles. RPBE has no dispersion term, so can put a state that dispersion binds, as it does a large adsorbed molecule, far too high. Short launches in RPBE start each run, seed its spins, and print the charges of r²SCAN+rVV10's orbitals, which they then hold still. Their energies and forces, of which VASP can warn, aren't used. HSE06's exact exchange is on VASP's coarser grid (PRECFOCK = Fast), which by an estimate puts about 1% of such cases off by 0.02 to 0.05 eV, or over 10% of a small value.", "search": "Paths were searched with the potential PET-MAD (PET-MAD-S 1.6, learned from r²SCAN without spin), with D3(BJ) added. From 1 choice of reacting atoms it relaxed 112 poses with the bonds half made, tried to climb from 16 of them to saddles, and drove the bonds from 10 other starts, and found 26 paths, repeats included. 6 of the lowest paths were then tried in DFT. The record gives one that runs downhill from the gas if there is one, and otherwise the lowest, preferring those without side reactions. Each saddle has a negative curvature in DFT, and was followed down on both sides. A lower path, or another reaction altogether, may exist. Any barrier between the gas and the path's start wasn't searched for in DFT. Beside those counts, a second search from 40 new starts, with another learned potential, offered DFT two further paths. The lowest product was also sought by a second search, from new starts.", "clusters": "A value “on a cluster” is the slab's in HSE06-D3(BJ), plus the named method's less HSE06-D3(BJ)'s on H12OSi4, which is cut from each structure around the reacting atoms, with H on its 7 cut bonds. A gas is its own cluster. Those runs are PySCF's, all-electron and scalar-relativistic (X2C), with density fitting and no counterpoise correction. The functionals are in x2c-TZVPPall with added diffuse functions, and the VV10 and rVV10 terms are evaluated on densities that were converged without them. CCSD(T) is on restricted Hartree–Fock orbitals in x2c-TZVPPall, with a frozen core, and without the empty natural orbitals that MP2 and HSE06 hardly fill. MP2 adds those orbitals and the step to x2c-QZVPPall with diffuse functions, without extrapolating. Whatever the cluster leaves out, such as most of a molecule's binding by dispersion, stays the hybrid's. As a test of the cut, the change from r²SCAN+rVV10 to HSE06-D3(BJ) in the barrier differs by 0.00 eV between cluster and slab, or 0% of that value. In six steps of deposition, ωB97M-V's values on a cluster lay a mean 0.07 eV (6%) from its values on the whole slab in our DFT code, mostly binding more, and 0.19 eV (25%) for one adsorption.", "zero_point_terms": "They are harmonic, from the vibrations of 10 atoms at and around the reacting bonds, with all the others held. DFT's are from central differences of 0.03 Å, which soften the turning of an X–H, so that a free H₂'s or HF's reads up to about 200i cm⁻¹. "}, "known_errors": ["Where 17 saddles from the same search were set against experiments, mostly for small molecules on silicon and metals, r²SCAN+rVV10's energy from the gas was off by 0.38 eV on average (70% of their mean size), and too low in 16. Against seven measured activation energies of eliminations from silanes, halodisilanes and germanes in the gas, r²SCAN+rVV10 with zero-point terms was off by 0.18 eV on average (8%), and missed our mark on the changes between like reactions (0.28 eV off, or about 100% of their mean size). On those molecules ωB97M-V (7%) and CCSD(T) (5%) met our marks. The highest step of one atom's removal didn't predict the measured activation energies of eight whole etches of Si and SiO₂, and missed our mark. Three of those, all by halogens or their atoms, had a stage for which no path to a stable product was found, and the other five were off by 0.8 eV on average (about 80%). These checks, and any counts of repeated searches, are from calculations in our DFT code, another code. The quickest 26 of 28 steps that were searched afresh in both codes had the same sort of outcome, though in one a search found only a part of the path. Their r²SCAN+rVV10 barriers and other energies differed by a mean 0.018 eV (under 2%), and by at most 0.05 eV but for two reaction energies (0.13 and 0.28 eV), whose searches probably found different products. The other 2 weren't compared.", "In a random 44 steps with a whole barrier, a harder search from another seed moved that by a mean 0.04 eV (3%), and lowered no highest saddle by over 0.05 eV, but in two it found only a barrier 0.3 or 0.5 eV (5 or 48%) higher. Of eight with a partial or stray path, it lowered one by 1.05 eV (75% of those barriers' mean). Of 11 with no barrier, it gave a saddle in one. ", "Energies are electronic ones, extrapolated to no smearing, with no zero-point, thermal or entropy terms and no spin–orbit coupling. They hold for this slab and coverage, and the slab's size wasn't varied for this case."], "reacting_bonds": {"mechanism_searched": "The reacting Si atom gains OH, and the H atom from which it parts gains H.", "site_and_mechanism": "directly", "bonds_to_form": ["Si49–O85", "H73–H86"], "bonds_to_break": ["O85–H86", "Si49–H73"]}, "outcome": "One saddle was found on the path.", "values": [{"quantity": "barrier", "definition": "The energy of the saddle less that of the path's start.", "eV": {"r²SCAN+rVV10": 1.5, "CCSD(T) on a cluster": 1.81, "HSE06-D3(BJ)": 1.6, "rev-vdW-DF2": 1.45, "RPBE": 1.74, "ωB97M-V on a cluster": 1.68}, "agreement": "The slab's 3 methods with dispersion span 0.15 eV, or 10% of r²SCAN+rVV10's value.", "zero_point_term_to_add_eV": {"r²SCAN+rVV10": -0.06}}, {"quantity": "saddle's energy from the gas", "definition": "The energy of the saddle less that of the reactants apart. It's negative where the saddle lies below the gas's level.", "eV": {"r²SCAN+rVV10": 1.37, "CCSD(T) on a cluster": 1.7, "HSE06-D3(BJ)": 1.47, "rev-vdW-DF2": 1.32, "RPBE": 1.79, "ωB97M-V on a cluster": 1.56}, "agreement": "The slab's 3 methods with dispersion agree on the sign, and span 0.15 eV, or 11% of r²SCAN+rVV10's value. RPBE, without dispersion, has the same sign as r²SCAN+rVV10.", "zero_point_term_to_add_eV": {"r²SCAN+rVV10": -0.04}}, {"quantity": "reverse barrier", "definition": "The energy of the saddle less that of the path's end.", "eV": {"r²SCAN+rVV10": 2.03, "CCSD(T) on a cluster": 2.28, "HSE06-D3(BJ)": 2.01, "rev-vdW-DF2": 1.99, "RPBE": 2.14, "ωB97M-V on a cluster": 2.17}, "agreement": "The slab's 3 methods with dispersion span 0.04 eV, or 2% of r²SCAN+rVV10's value.", "zero_point_term_to_add_eV": {"r²SCAN+rVV10": 0.05}}, {"quantity": "largest rise", "definition": "Each method's own largest rise from one state to a later one, between the reactants and the products, among the states that it calculated. In r²SCAN+rVV10 it's from the path's start to the saddle.", "eV": {"r²SCAN+rVV10": 1.5, "CCSD(T) on a cluster": 1.81, "HSE06-D3(BJ)": 1.6, "rev-vdW-DF2": 1.45, "RPBE": 1.79, "ωB97M-V on a cluster": 1.68}, "agreement": "The slab's 3 methods with dispersion span 0.15 eV, or 10% of r²SCAN+rVV10's value.", "zero_point_term_to_add_eV": {"r²SCAN+rVV10": -0.06}}, {"quantity": "adsorption energy", "definition": "The energy of the path's start less that of the reactants apart. It's negative where the gas binds, before it reacts. Only places near the reacting sites were searched.", "eV": {"r²SCAN+rVV10": -0.14, "CCSD(T) on a cluster": -0.11, "HSE06-D3(BJ)": -0.13, "rev-vdW-DF2": -0.13, "RPBE": 0.05, "ωB97M-V on a cluster": -0.12}, "agreement": "The slab's 3 methods with dispersion agree on the sign, and span 0.01 eV, or 7% of r²SCAN+rVV10's value. RPBE, without dispersion, has the opposite sign to r²SCAN+rVV10.", "zero_point_term_to_add_eV": {"r²SCAN+rVV10": 0.02}}, {"quantity": "reaction energy", "definition": "The energy of the products apart less that of the reactants apart. It's negative where the step releases energy. The surface after was relaxed from this path's end, and may not be in its lowest form.", "eV": {"r²SCAN+rVV10": -0.62, "CCSD(T) on a cluster": -0.54, "HSE06-D3(BJ)": -0.48, "rev-vdW-DF2": -0.61, "RPBE": -0.37, "ωB97M-V on a cluster": -0.55}, "agreement": "The slab's 3 methods with dispersion agree on the sign, and span 0.14 eV, or 23% of r²SCAN+rVV10's value. RPBE, without dispersion, has the same sign as r²SCAN+rVV10.", "zero_point_term_to_add_eV": {"r²SCAN+rVV10": -0.14}}, {"quantity": "reaction energy before anything leaves", "definition": "The energy of the path's end less that of the reactants apart.", "eV": {"r²SCAN+rVV10": -0.66, "CCSD(T) on a cluster": -0.58, "HSE06-D3(BJ)": -0.54, "rev-vdW-DF2": -0.66, "RPBE": -0.35, "ωB97M-V on a cluster": -0.6}, "agreement": "The slab's 3 methods with dispersion agree on the sign, and span 0.12 eV, or 18% of r²SCAN+rVV10's value. RPBE, without dispersion, has the same sign as r²SCAN+rVV10.", "zero_point_term_to_add_eV": {"r²SCAN+rVV10": -0.09}}, {"quantity": "desorption energy of what leaves", "definition": "The energy of the products apart less that of the path's end. It includes the surface's relaxation afterwards, and no barrier to it was searched for.", "eV": {"r²SCAN+rVV10": 0.04, "CCSD(T) on a cluster": 0.05, "HSE06-D3(BJ)": 0.06, "rev-vdW-DF2": 0.05, "RPBE": -0.02, "ωB97M-V on a cluster": 0.05}, "agreement": "The slab's 3 methods with dispersion agree on the sign, and span 0.02 eV.", "zero_point_term_to_add_eV": {"r²SCAN+rVV10": -0.05}}], "rate_constants": {"about": "log₁₀ of rates in s⁻¹ over one saddle at one site, by harmonic transition-state theory. Each takes its method's energies, and r²SCAN+rVV10's quantum vibrations of the atoms that the zero-point terms cover, with those under 50 cm⁻¹ raised to that. The spread is that of the methods with dispersion. It isn't the whole error, since tunnelling, other paths, anharmonic motion and the other atoms' entropy are left out. None is given where a barrier is too low for the theory, or from a molecule that the method binds by under 3kT. They haven't been checked against measurements, and aren't rates of growth or etching.", "tables": [{"of": "From the gas over the saddle. It's for a free site and an ideal gas at 1 Torr, and holds while adsorbed molecules mostly desorb again. None is given where they would mostly fill the site.", "rates": [{"celsius": 25, "log10_per_second": {"r²SCAN+rVV10": -19.9, "CCSD(T) on a cluster": -25.5, "HSE06-D3(BJ)": -21.6, "rev-vdW-DF2": -19.2, "RPBE": -27.0, "ωB97M-V on a cluster": -23.3}, "spread_in_decades": 6.3}, {"celsius": 250, "log10_per_second": {"r²SCAN+rVV10": -10.4, "CCSD(T) on a cluster": -13.6, "HSE06-D3(BJ)": -11.4, "rev-vdW-DF2": -10.0, "RPBE": -14.5, "ωB97M-V on a cluster": -12.4}, "spread_in_decades": 3.6}, {"celsius": 600, "log10_per_second": {"r²SCAN+rVV10": -5.3, "CCSD(T) on a cluster": -7.2, "HSE06-D3(BJ)": -5.9, "rev-vdW-DF2": -5.0, "RPBE": -7.7, "ωB97M-V on a cluster": -6.4}, "spread_in_decades": 2.2}]}, {"of": "From the path's start over the saddle. The molecule can desorb instead, so this doesn't rank gases by how readily they react.", "rates": [{"celsius": 25, "log10_per_second": {"r²SCAN+rVV10": -14.0, "CCSD(T) on a cluster": -19.2, "HSE06-D3(BJ)": -15.5, "rev-vdW-DF2": -13.1, "RPBE": null, "ωB97M-V on a cluster": -17.0}, "spread_in_decades": 6.1}]}]}, "notes": ["A separate search over sites and conformers found no product of this equation alone that lies more than 0.05 eV below this path's."], "states": {"about": "All of these are r²SCAN+rVV10's, unless a key names another method. An atom's number is its place in the cell, and a bonded neighbour is any atom within about 1.3 times the sum of the covalent radii, which at a saddle can be a mere contact. Energies count from the surface before the step, with any arriving gas far away. An imaginary wavenumber is from DFT's curvature along a direction that the optimiser's model gave, so its size is roughly a lower limit. Stiff vibrations are the harmonic ones above 1300 cm⁻¹, of the atoms around the reacting bonds alone. A slab's gap and edges are those of the whole thin slab at its k-points, surface states and underside included, so they aren't the material's own. Those points omit Γ, so they can overstate even the slab's gap, and serve only to compare states. Where a molecule has no bound empty level, its LUMO is a state of its box. The dipole is the whole cell's, and is positive where its positive end is on top. Bader's charges are left out where their basins were doubtful, and on a slab with covalent bonds between like atoms, where their signs can mislead. Hirshfeld's are on another scale, and are usually several times smaller. ", "in_order": [{"state": "the surface before the step", "is": "a minimum", "lengths_Å": {"Si49–H73": 1.49}, "stiff_vibrations_per_cm": [2145, 2145, 2150], "bonded_neighbours_Å": {"Si49": "H73 1.49, Si56 2.34, Si58 2.34, Si46 2.35", "H73": "Si49 1.49"}, "hirshfeld_charges_e": {"Si49": 0.07, "H73": -0.07}, "gap_eV": {"r²SCAN+rVV10": 2.07, "HSE06-D3(BJ)": 2.51}, "band_edges_from_the_vacuum_eV": {"r²SCAN+rVV10": {"highest_filled": -5.31, "lowest_empty": -3.23}, "HSE06-D3(BJ)": {"highest_filled": -5.54, "lowest_empty": -3.03}}, "dipole_e_Å": 0.0}, {"state": "the arriving gas", "is": "a molecule of H₂O", "lengths_Å": {"O85–H86": 0.96}, "stiff_vibrations_per_cm": [1629, 3778, 3882], "bonded_neighbours_Å": {"O85": "H86 0.96, H87 0.96", "H86": "O85 0.96"}, "hirshfeld_charges_e": {"O85": -0.31, "H86": 0.15}, "homo_lumo_gap_eV": {"r²SCAN+rVV10": 7.19, "HSE06-D3(BJ)": 7.95}}, {"state": "the path's start", "is": "a minimum", "energy_eV": -0.14, "lengths_Å": {"Si49–O85": 4.98, "H73–H86": 3.04, "O85–H86": 0.96, "Si49–H73": 1.5}, "stiff_vibrations_per_cm": [1625, 2128, 2148, 2151, 3743, 3846], "bonded_neighbours_Å": {"Si49": "H73 1.50, Si58 2.34, Si56 2.34, Si46 2.35", "H73": "Si49 1.50", "O85": "H86 0.96, H87 0.96", "H86": "O85 0.96"}, "hirshfeld_charges_e": {"Si49": 0.07, "H73": -0.07, "O85": -0.29, "H86": 0.15}, "gap_eV": {"r²SCAN+rVV10": 2.07, "HSE06-D3(BJ)": 2.51}, "dipole_e_Å": -0.12}, {"state": "the saddle", "is": "a saddle", "energy_eV": 1.37, "lengths_Å": {"Si49–O85": 1.86, "H73–H86": 1.16, "O85–H86": 1.12, "Si49–H73": 1.76}, "angles_deg": {"H86–O85–Si49": 76, "H73–Si49–O85": 70, "O85–H86–H73": 132, "Si49–H73–H86": 80}, "imaginary_wavenumber_per_cm": 1163, "stiff_vibrations_per_cm": [1317, 1591, 1985, 2146, 2148, 3402], "bonded_neighbours_Å": {"Si49": "H73 1.76, O85 1.86, Si56 2.34, Si58 2.34, Si46 2.45", "H73": "Si49 1.76", "O85": "H87 0.98, H86 1.12, Si49 1.86", "H86": "O85 1.12"}, "hirshfeld_charges_e": {"Si49": 0.13, "H73": -0.1, "O85": -0.17, "H86": 0.09}, "gap_eV": {"r²SCAN+rVV10": 2.04, "HSE06-D3(BJ)": 2.47}, "dipole_e_Å": 0.08}, {"state": "the path's end", "is": "a minimum", "energy_eV": -0.66, "lengths_Å": {"Si49–O85": 1.66, "H73–H86": 0.75, "O85–H86": 2.74, "Si49–H73": 3.85}, "stiff_vibrations_per_cm": [2152, 2155, 3745, 4350], "bonded_neighbours_Å": {"Si49": "O85 1.66, Si58 2.35, Si56 2.35, Si46 2.36", "H73": "H86 0.75", "O85": "H87 0.96, Si49 1.66", "H86": "H73 0.75"}, "hirshfeld_charges_e": {"Si49": 0.17, "H73": -0.01, "O85": -0.28, "H86": -0.01}, "gap_eV": {"r²SCAN+rVV10": 2.07, "HSE06-D3(BJ)": 2.51}, "dipole_e_Å": -0.06}, {"state": "the surface after the step", "is": "a minimum", "lengths_Å": {"Si49–O85": 1.66}, "stiff_vibrations_per_cm": [2144, 2147, 3747], "bonded_neighbours_Å": {"Si49": "O85 1.66, Si58 2.35, Si56 2.35, Si46 2.36", "O85": "H87 0.96, Si49 1.66"}, "hirshfeld_charges_e": {"Si49": 0.17, "O85": -0.29}, "gap_eV": {"r²SCAN+rVV10": 2.07, "HSE06-D3(BJ)": 2.51}, "band_edges_from_the_vacuum_eV": {"r²SCAN+rVV10": {"highest_filled": -5.38, "lowest_empty": -3.31}, "HSE06-D3(BJ)": {"highest_filled": -5.63, "lowest_empty": -3.12}}, "dipole_e_Å": -0.06}, {"state": "the leaving gas", "is": "a molecule of H₂", "lengths_Å": {"H73–H86": 0.74}, "stiff_vibrations_per_cm": [4385], "bonded_neighbours_Å": {"H73": "H86 0.74", "H86": "H73 0.74"}, "hirshfeld_charges_e": {"H73": 0.0, "H86": 0.0}, "homo_lumo_gap_eV": {"r²SCAN+rVV10": 10.86, "HSE06-D3(BJ)": 11.46}}]}, "structures": {"about": "Positions in Å of the reacting groups and the atoms that hold them, with the vacuum along +z. The minima and saddles are r²SCAN+rVV10's. The slab is periodic in its plane, so two bonded atoms may be printed a cell apart.", "the path's start": "Si46 5.77 2.71 12.95; Si49 5.76 4.08 14.86; Si56 3.84 5.42 14.87; Si58 7.69 5.42 14.87; H73 5.76 3.20 16.08; O85 5.80 0.26 18.05; H86 6.43 0.99 18.06; H87 5.01 0.63 17.64", "the saddle": "Si46 5.77 2.79 13.05; Si49 5.75 4.18 15.06; Si56 3.81 5.47 14.87; Si58 7.71 5.45 14.88; H73 5.74 4.61 16.77; O85 5.72 2.63 16.10; H86 5.64 3.45 16.86; H87 4.97 2.01 16.03", "the path's end": "Si46 5.77 2.73 12.96; Si49 5.76 4.08 14.89; Si56 3.84 5.43 14.87; Si58 7.68 5.42 14.88; H73 5.72 5.86 18.30; O85 5.83 3.13 16.26; H86 5.74 5.14 18.12; H87 5.18 2.42 16.33"}, "run_times": ["search for the step's paths with the learned potential PET-MAD and D3(BJ) (87 atoms): 454 s on 16 vCPUs (Intel Xeon).", "starts for a second search with the learned potential PET-MAD and D3(BJ) (87 atoms): 220 s on 8 vCPUs (Intel Xeon).", "searches for saddles and their ends with a learned potential, and not DFT (87 atoms): 35 s on one shared H100.", "single points on a second search's paths with the learned potential PET-MAD and D3(BJ) (87 atoms): 51 s on 4 vCPUs (AMD EPYC).", "search for the lowest product with the learned potential PET-MAD and D3(BJ) (87 atoms): 231 s on 16 vCPUs (AMD EPYC).", "first guesses at the step's saddles with the learned potential PET-MAD and D3(BJ) (87 atoms): 218 s on 16 vCPUs (AMD EPYC).", "relaxations with a learned potential, and not DFT (85 atoms): 18 s on one shared H100.", "checks of the proposed structures with the learned potential PET-MAD and D3(BJ) (87 atoms): 29 s on 8 vCPUs (AMD EPYC).", "single points of a molecule or a capped cluster in HSE06-D3(BJ), ωB97M-V, r²SCAN+rVV10, in a triple-zeta basis, in PySCF, 7 runs (2 to 17 atoms): 5 to 120 s each on 8 vCPUs (AMD EPYC, Intel Xeon).", "CCSD(T) of a molecule or a capped cluster in a triple-zeta basis, with MP2 in a quadruple-zeta one, in PySCF, 7 runs (2 to 17 atoms): 5 to 161 s each on 8 vCPUs (AMD EPYC, Intel Xeon)."]}